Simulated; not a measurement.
{"series": "Core levels after adsorption of the hydrides of C, N, O and F on fluorinated monoclinic HfO₂(001), with 7.6 bridging F per nm²", "what_changes": "the element", "about": "These values are gathered from the members' own records, and the series may have further members that aren't given here. A pair of members is compared in the methods that have both. The methods disagree on it if two put it in opposite orders, each by more than any stated margin, and it's otherwise too close to tell if one is within that margin. Signs are counted likewise. A percentage is null where the mean size is within the margin. Agreement between methods doesn't show that they're right.", "quantities": [{"quantity": "shift of the named atom's line from the free molecule's, in eV", "methods_and_checks": ["Plane-wave PAW DFT in VASP 6.6.1, as the difference of total energies with and without a core hole, corrected on a surface for the hole's periodic images. Each functional takes the same structure, which r²SCAN+rVV10 in our DFT code relaxed, mostly from a learned potential's proposal. Each element's binding energies are tied to one measured line, so the functionals' agreement on their size shows little, and it's their changes between members that test them. The runs have a frozen core, and on our test molecules r²SCAN's 2p shifts of Al, Si, P and S were on average 6 to 7% larger than all-electron PySCF's, by up to 0.6 eV, and some metals' were off by as large a share or more. A small shift whose initial- and final-state parts nearly cancel can be off by a larger one. A member with unlike atoms of an element gives the sort that its note names. Unless the quantity names an element, that atom can be of another element from one member to the next, as the one that binds comes first. Outside metals each face has its own zero, its vacuum level, so a change of binding energy between faces includes that of their potentials, and spectra wouldn't show it as it stands. Members can differ in their site and coverage, and their own records have the known errors."], "members": [{"member": "NH3", "note": "1s of N in NH3, bonded to 3 H, and to Hf of the surface; counted from free NH3's N bonded to 3 H; its sort is unchecked against measurements", "r²SCAN": 0.75, "HSE06": 0.83, "PBEsol": 0.66}, {"member": "H2O", "note": "1s of O in H2O, bonded to 2 H, and to Hf of the surface; counted from free H2O's O bonded to 2 H; its sort is unchecked against measurements", "r²SCAN": 0.15, "HSE06": 0.19, "PBEsol": 0.03}], "agreement": {"margin": 0.1, "all methods": {"on_each_member's_sign": {"agree": 1, "disagree": 0, "too_close_to_tell": 1}, "on_each_pair's_order": {"agree": 1, "disagree": 0}}, "HSE06 against r²SCAN": {"on_each_member's_sign": {"agree": 2, "disagree": 0}, "on_each_pair's_order": {"agree": 1, "disagree": 0}, "mean_difference": 0.06, "mean_absolute_difference_as_percent_of_the_mean_size": 13.3, "mean_absolute_difference_in_changes_between_members_as_percent_of_their_mean_size": 6.7}, "PBEsol against r²SCAN": {"on_each_member's_sign": {"agree": 1, "disagree": 0, "too_close_to_tell": 1}, "on_each_pair's_order": {"agree": 1, "disagree": 0}, "mean_difference": -0.105, "mean_absolute_difference_as_percent_of_the_mean_size": 23.3, "mean_absolute_difference_in_changes_between_members_as_percent_of_their_mean_size": 5.0}}}, {"quantity": "shift from the substrate's own line, of a surface atom that the species has changed, in eV", "methods_and_checks": ["Plane-wave PAW DFT in VASP 6.6.1, as the difference of total energies with and without a core hole, corrected on a surface for the hole's periodic images. Each functional takes the same structure, which r²SCAN+rVV10 in our DFT code relaxed, mostly from a learned potential's proposal. Each element's binding energies are tied to one measured line, so the functionals' agreement on their size shows little, and it's their changes between members that test them. The runs have a frozen core, and on our test molecules r²SCAN's 2p shifts of Al, Si, P and S were on average 6 to 7% larger than all-electron PySCF's, by up to 0.6 eV, and some metals' were off by as large a share or more. A small shift whose initial- and final-state parts nearly cancel can be off by a larger one. A member with unlike atoms of an element gives the sort that its note names. Unless the quantity names an element, that atom can be of another element from one member to the next, as the one that binds comes first. Outside metals each face has its own zero, its vacuum level, so a change of binding energy between faces includes that of their potentials, and spectra wouldn't show it as it stands. Members can differ in their site and coverage, and their own records have the known errors."], "members": [{"member": "NH3", "note": "4f7/2 of surface Hf bonded to 4 O and 2 F, and to N of the species; its sort is unchecked against measurements", "r²SCAN": 0.05, "HSE06": 0.04, "PBEsol": 0.06}, {"member": "H2O", "note": "4f7/2 of surface Hf bonded to 4 O and 2 F, and to O of the species; its sort is unchecked against measurements", "r²SCAN": 0.2, "HSE06": 0.2, "PBEsol": 0.2}], "agreement": {"margin": 0.1, "all methods": {"on_each_member's_sign": {"agree": 1, "disagree": 0, "too_close_to_tell": 1}, "on_each_pair's_order": {"agree": 1, "disagree": 0}}, "HSE06 against r²SCAN": {"on_each_member's_sign": {"agree": 1, "disagree": 0, "too_close_to_tell": 1}, "on_each_pair's_order": {"agree": 1, "disagree": 0}, "mean_difference": -0.005, "mean_absolute_difference_as_percent_of_the_mean_size": 4.0, "mean_absolute_difference_in_changes_between_members_as_percent_of_their_mean_size": 6.7}, "PBEsol against r²SCAN": {"on_each_member's_sign": {"agree": 1, "disagree": 0, "too_close_to_tell": 1}, "on_each_pair's_order": {"agree": 1, "disagree": 0}, "mean_difference": 0.005, "mean_absolute_difference_as_percent_of_the_mean_size": 4.0, "mean_absolute_difference_in_changes_between_members_as_percent_of_their_mean_size": 6.7}}}]}